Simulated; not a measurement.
{"formula": "Sc6Pt5Ag", "space_group": "Immm", "property": "electric field gradients and quadrupole couplings", "method": {"name": "r²SCAN", "program": "our DFT code", "known_error": "In our tests on 74 crystals, 83 quadrupole couplings of various elements lay typically 10% from the measured ones, and within 25% four times in five, though small ones can be far off."}, "notes": ["The gradients are for atoms at rest. Vzz is the tensor's principal value of largest size. A coupling is the size of eQVzz/h, for the isotope's tabulated quadrupole moment Q (Stone, IAEA, INDC(NDS)-0833, 2021). A site's number counts its element's sites in the structure's order. The gradients are calculated with harder PAW data than usual, which can change the gradients at elements other than Pt by about a tenth.", "Spin–orbit coupling is left out, which can move the gradients at and beside Pt. In our tests it moved some heavy elements' by next to nothing, and Bi's in Bi₂Se₃ by over half."], "caution": "Some of these results are doubtful; see the notes after them.", "structure": {"cell": {"a": 4.655, "b": 6.641, "c": 13.976}, "sites": [["Sc", "4g", 0, 0.2413, 0], ["Sc", "8l", 0, 0.2546, 0.3307], ["Pt", "2b", 0, 0.5, 0.5], ["Pt", "4i", 0, 0, 0.1717], ["Pt", "4j", 0.5, 0, 0.3406], ["Ag", "2c", 0.5, 0.5, 0]], "relaxed_in": "r²SCAN", "starting_structure": "a calculated one from the Alexandria database"}, "values": {"sites": {"Sc1": {"Vzz_1e21_V_per_m2": -0.79, "asymmetry": 0.93, "isotope": "45Sc", "quadrupole_coupling_size_MHz": 4.19, "highest_NQR_line_MHz": 0.815}, "Sc2": {"Vzz_1e21_V_per_m2": 1.01, "asymmetry": 0.45, "isotope": "45Sc", "quadrupole_coupling_size_MHz": 5.35, "highest_NQR_line_MHz": 1.12}, "Ag": {"Vzz_1e21_V_per_m2": null}}}, "ground_state": {"method": "r²SCAN", "program": "our DFT code", "energy_above_hull_meV_per_atom": 9, "magnetic_order": "none"}, "notes_on_the_results": {"notes": ["In 10²¹ V/m², Vzz comes out as −0.43 (asymmetry 0.82) at Ag. That isn't given as a value, since it changes much with the k-points.", "At Pt1, a coarser mesh of k-points changes the gradient by 6%.", "At Pt2, a coarser mesh of k-points changes the gradient by 23%.", "At Pt3, a coarser mesh of k-points changes the gradient by 24%.", "By Löwdin's projections, Pt1's d orbitals hold 9.05 electrons, and dxy + dx²−y² − (dxz + dyz)/2 − dz² is +0.02, with z along the axis of Vzz; Pt2's d orbitals hold 9.05 electrons, and dxy + dx²−y² − (dxz + dyz)/2 − dz² is 0.00, with z along the axis of Vzz; Pt3's d orbitals hold 9.05 electrons, and dxy + dx²−y² − (dxz + dyz)/2 − dz² is −0.01, with z along the axis of Vzz. These counts move charge from anions to cations, so they compare only between sites with like neighbours, and to about 0.03 electron. A positive imbalance makes Vzz more positive, but uneven p orbitals, which aren't counted, often outweigh it.", "The gradient at Pt1, Pt2 and Pt3 is what is left of large parts that cancel. In our repeats of gradients over 0.3 × 10²¹ V/m² that passed our other checks, our DFT code's and VASP's sizes differed by over a quarter at 3 of 36 sites of Pd and 12 of 55 of Pt.", "At Sc1 and Sc2, a coarser mesh of k-points may change the gradient by up to a quarter, or by 0.04 × 10²¹ V/m² where it is small.", "Where the asymmetry is near 1, Vzz's sign and axis say little."]}, "run_times": {"this_property": ["Our DFT code, r²SCAN single point with electric field gradients, 2 runs (12 atoms, 800 eV cutoff): 25 s (432 k-points) and 45 s (960 k-points) on 16 vCPUs (AMD EPYC).", "Our DFT code, r²SCAN single point (12 atoms, 432 k-points): 12 s on 16 vCPUs (AMD EPYC).", "Together these used 22 vCPU-minutes."]}}